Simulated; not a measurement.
{"formula": "ScMn4Ga8", "space_group": "I4/mmm", "property": "electric field gradients and quadrupole couplings", "method": {"name": "r²SCAN", "program": "dft", "known_error": "In our tests on 74 crystals, none a known magnet or with a U, 83 quadrupole couplings lay typically 10% from the measured ones, but small ones can be far off, and in four salts with nearly degenerate d orbitals Fe's Mössbauer splittings were mostly 1.6 to 3 times too large."}, "notes": ["The gradients are for atoms at rest. Vzz is the tensor's principal value of largest size. A coupling is the size of eQVzz/h, for the isotope's tabulated quadrupole moment Q (Stone, IAEA, INDC(NDS)-0833, 2021). A site's number counts its element's sites in the structure's order.", "The gradients are those of the magnetic state, whose order, uneven filling of the orbitals or slight distortion can give a site a gradient or an asymmetry that the structure's symmetry forbids. Where it makes a site's atoms differ, the largest is given. An NQR line leaves out the hyperfine field of that order, which would split it.", "The remaining notes are on the crystal's structure and ground state.", "r²SCAN can give a metal moments that are too large, or that the real one lacks, and can choose the wrong order."], "caution": "Some of these results are doubtful; see the notes after them.", "structure": {"cell": {"a": 8.694, "c": 5.2}, "sites": [["Sc", "2a", 0, 0, 0], ["Mn", "8f", 0.25, 0.25, 0.25], ["Ga", "8i", 0.3276, 0, 0], ["Ga", "8j", 0.271, 0.5, 0]], "relaxed_in": "r²SCAN", "starting_structure": "a calculated one from the Alexandria database"}, "values": {"sites": {"Sc": {"Vzz_1e21_V_per_m2": 3.75, "asymmetry": 0.0, "isotope": "45Sc", "quadrupole_coupling_size_MHz": 19.9, "highest_NQR_line_MHz": 4.27}, "Mn": {"Vzz_1e21_V_per_m2": -4.96, "asymmetry": 0.01, "isotope": "55Mn", "quadrupole_coupling_size_MHz": 39.6, "highest_NQR_line_MHz": 11.9}, "Ga1": {"Vzz_1e21_V_per_m2": -8.98, "asymmetry": 0.07, "Vzz_axis": "at right angles to c", "isotope": "69Ga", "quadrupole_coupling_size_MHz": 37.1, "highest_NQR_line_MHz": 18.6}, "Ga2": {"Vzz_1e21_V_per_m2": 9.62, "asymmetry": 0.87, "Vzz_axis": "at right angles to c", "isotope": "69Ga", "quadrupole_coupling_size_MHz": 39.8, "highest_NQR_line_MHz": 22.3}}}, "ground_state": {"method": "r²SCAN", "program": "dft", "energy_above_hull_meV_per_atom": 58, "magnetic_order": "ferromagnetic", "kind_of_order_is_decided_in_this_method": false}, "notes_on_the_results": {"notes": ["By Löwdin's projections, Ga1's p orbital along the axis of Vzz holds 0.89 electrons, and the two across it 0.70 each on average; Ga2's p orbital along the axis of Vzz holds 0.68 electrons, and the two across it 0.85 each on average. These counts move charge from anions to cations, so they compare only between sites with like neighbours, and to about 0.03 electron. In our tests an imbalance of under 0.2 electron followed the gradient poorly.", "At Sc and Mn, a coarser mesh of k-points may change the gradient by up to a quarter, or by 0.04 × 10²¹ V/m² where it is small.", "Where the asymmetry is near 1, Vzz's sign and axis say little.", "The remaining notes are on the crystal's structure and ground state.", "The magnetic order is undecided, since the lowest states are too close to rank with confidence."]}, "run_times": {"this_property": ["r²SCAN single point with electric field gradients, 2 runs (13 atoms, spin-polarised): 37 s (500 k-points) and 44 s (1,215 k-points) on 16 vCPUs (Intel Xeon).", "r²SCAN single point (13 atoms, 640 k-points, spin-polarised): 44 s on 16 vCPUs (Intel Xeon).", "Together these used 33 vCPU-minutes."]}}